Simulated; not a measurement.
{"formula": "V14Cr", "space_group": "P4_2/mnm", "property": "Bader charges", "method": {"name": "r²SCAN, with Bader's analysis of the density", "program": "our DFT code", "known_error": "In our tests on over 100 crystals, our DFT code's and VASP's mean charges of an element differed by 0.01 e in the median, and by about 0.3 e at most, in perchlorates, where our DFT code's match a calculation with all the electrons."}, "notes": ["Sites are numbered by element in the order of the structure's list, and are given only where an element's atoms differ by 0.05 e or more.", "A Bader charge is not an oxidation state: in a salt it's usually smaller, and in an alloy it also counts how the atoms share the space.", "Our own script averages the atoms' charges, and gives any maximum of the density on a bond between two like atoms of a non-metal or metalloid to those atoms.", "Electrons between the atoms, as in an electride, count as an atom's unless the density has a maximum there.", "The remaining notes are on the crystal's structure and ground state.", "r²SCAN puts the magnetic metals Cr, Fe and Co too low in energy beside many of their compounds, so one that has been made can seem unstable, most of all where that element is among its competing phases."], "caution": "The crystal's structure or ground state is in some doubt; see the notes after the results.", "values": {"mean_charges_e": {"V": 0.07, "Cr": -0.97}, "charges_of_unlike_sites_e": {"V1": 0.39, "V2": -0.17, "V3": 0.05, "V4": 0.16}, "mean_basin_volumes_Å3": {"V": 13.3, "Cr": 15.5}}, "structure": {"cell": {"a": 9.211, "c": 4.76}, "sites": [["V", "4f", 0.3951, 0.3951, 0], ["V", "8i", 0.0665, 0.7416, 0], ["V", "8i", 0.1282, 0.4654, 0], ["V", "8j", 0.1807, 0.1807, 0.2514], ["Cr", "2a", 0, 0, 0]], "relaxed_in": "r²SCAN", "starting_structure": "a calculated one from the Open Quantum Materials Database"}, "ground_state": {"method": "r²SCAN", "program": "our DFT code", "energy_above_hull_meV_per_atom": 38, "magnetic_order": "antiferromagnetic"}, "notes_on_the_results": {"notes": ["The remaining notes are on the crystal's structure and ground state.", "DFT often gives a metal weak moments that the real one lacks, so this one's may not be real."]}, "run_times": {"this_property": ["Our DFT code, r²SCAN single point with Bader charges (30 atoms, 216 k-points, spin-polarised): 2.6 min on 16 vCPUs (AMD EPYC)."]}}